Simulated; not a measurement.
{"formula": "HgSbF6", "space_group": "P4_2/mcm", "property": "orbital make-up of the electronic states", "method": {"name": "r²SCAN, with Löwdin's projections of the states", "program": "our DFT code", "known_error": "In our tests on 61 crystals, our DFT code and VASP agreed within 0.05 eV on a centre and 1 point on a share nine times in ten, but another choice of orbitals often changes a share by 10 to 60% of itself, and typically moves a centre by 0.1 eV, or by 0.3 for an early metal's d and 0.7 for a metal's p."}, "notes": ["Our DFT code projects the states on free atoms' orbitals, made orthogonal by Löwdin's method, and our own script averages over energy, so counts and shares are approximate.", "A shell's centre is the mean energy of the middle 80% of its filled states, over all its element's atoms, and its marks are the means around their 10% and 90% points. Its count includes its share of the bonds, so a formally empty shell has one too.", "What a shell has below the lowest energy that is counted, as in the 2s bands of N, O and F, is left out, so its count can be short.", "Energies are from the valence-band top, and states are counted down to −12 eV, or −17 for Hg 5d and Sb 5s. A shell may have gaps between its marks, so its centre is a mean and needn't be a level. Weight in a distant band can pull a mark far out, and the centre too.", "The shares of the highest filled and the lowest empty state are means over any states that are degenerate with them. Those within 0.3 eV can differ, since a flatter band nearby can outweigh that state.", "These states are calculated without spin–orbit coupling, which would split Hg 5d and Sb 5p.", "The remaining notes are on the crystal's structure and ground state.", "r²SCAN can choose the wrong magnetic order, or give one to a crystal that really has none."], "caution": "Some of these results are doubtful; see the notes after them.", "structure": {"cell": {"a": 5.178, "c": 9.677}, "sites": [["Hg", "2b", 0, 0, 0.25], ["Sb", "2c", 0.5, 0.5, 0], ["F", "4i", 0.2396, 0.2396, 0], ["F", "8o", 0.3156, 0.3156, 0.3619]], "relaxed_in": "r²SCAN", "starting_structure": "a calculated one, made by putting other elements into a structure from the Materials Project or the Crystallography Open Database and relaxing it with the learned potential PET-OMat"}, "values": {"filled_shells": {"Hg 5d": {"electrons_per_atom": 10.0, "centre_eV": -5.2, "lower_mark_eV": -6.0, "upper_mark_eV": -4.2}, "Sb 5s": {"electrons_per_atom": 0.6, "centre_eV": -10.25, "lower_mark_eV": -10.3, "upper_mark_eV": -7.7}, "Sb 5p": {"electrons_per_atom": 0.8, "centre_eV": -6.95, "lower_mark_eV": -7.5, "upper_mark_eV": -4.9}, "F 2p": {"electrons_per_atom": 5.6, "centre_eV": -4.94, "lower_mark_eV": -7.4, "upper_mark_eV": -3.8}}, "shares_within_0.3_eV_of_the_valence_band_top_percent": {"F 2p": 14, "Sb 5p": 2, "Sb 5s": 1, "the rest": 83}, "shares_within_0.3_eV_of_the_conduction_band_bottom_percent": {"F 2p": 12, "Sb 5s": 3, "Sb 5p": 2, "the rest": 83}, "shares_of_the_highest_filled_state_percent": {"F 2p": 15, "Sb 5s": 2, "the rest": 82}, "shares_of_the_lowest_empty_state_percent": {"F 2p": 12, "Sb 5s": 6, "Sb 5p": 2, "the rest": 80}}, "ground_state": {"method": "r²SCAN", "program": "our DFT code", "energy_above_hull_meV_per_atom": 87, "magnetic_order": "antiferromagnetic"}, "notes_on_the_results": {"notes": ["The rest of the states lies in shells that aren't named, such as most elements' outer s, or in no orbital, as between the atoms. At the valence-band top and conduction-band bottom it is so large that the named shells are a poor description. Most metals' empty p shells aren't projected on, so their neighbours' counts and shares take in part of that weight.", "The remaining notes are on the crystal's structure and ground state.", "In its magnetic order, a distortion strains the crystal by up to 0.3%, which is averaged out in the structure that is given.", "In r²SCAN, a gap as narrow as this crystal's is often half the real one, or less."]}, "run_times": {"this_property": ["Our DFT code, r²SCAN single point with density of states (32 atoms, 54 k-points, 396-point k-mesh for the density of states, spin-polarised): 2.2 min on 16 vCPUs (Intel Xeon)."]}}